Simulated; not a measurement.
{"formula": "AlAs", "space_group": "F-43m", "property": "a first look at the mean thermal expansion and, from orthorhombic up, each axis's", "method": {"name": "quasi-harmonic phonons in a learned potential, starting from the crystal as relaxed in r²SCAN", "program": "the learned potential PET-OMat", "settings": {"potential": "PET-OMat"}, "run_in": "PET-OMat", "by_quantity": ["bulk modulus: PET-OMat, Reuss's bound at 300 K, on a structure that the potential relaxed and DFT didn't", "Grüneisen parameter, linear thermal expansion: PET-OMat, quasi-harmonic to first order, on a structure that the potential relaxed and DFT didn't, at 300 K", "heat capacity: PET-OMat, quasi-harmonic to first order, at constant pressure, on a structure that the potential relaxed and DFT didn't, at 300 K", "mean linear thermal expansion: PET-OMat, quasi-harmonic to first order, on a structure that the potential relaxed and DFT didn't"], "in_general": "The potential, not DFT, relaxes the crystal, whose phonons are calculated with it pulled and pushed. Grüneisen's relation gives the expansion, at the volume of 0 K. A potential's phonons can change erratically with strain. Which axis expands most is often wrong. The potential gives the forces and stresses. Our own scripts relax the crystal and take its compliance and force constants by finite differences, phonopy interpolates those, and the scripts sum over the modes.", "caveats": ["This first-order formula was chosen here over the full quasi-harmonic one because it matched measured expansions better, and this crystal may have been among those compared."]}, "notes": ["Thermal expansion, quasi-harmonic to first order, in the learned potential PET-OMat, which learned PBE. The potential itself relaxed the crystal, to 23.53 Å³ per atom, and every value here is for that structure, which DFT didn't relax. The phonons are on a dense mesh, with the crystal pulled and pushed a little. It leaves out electrons, spins, defects, melting and other changes of phase, and any anharmonicity beyond the modes' shift with strain."], "structure": {"cell": {"a": 5.678}, "sites": [["Al", "4a", 0, 0, 0], ["As", "4c", 0.25, 0.25, 0.25]], "relaxed_in": "r²SCAN", "starting_structure": "a measured one from the Crystallography Open Database"}, "values": {"mean_linear_thermal_expansion_at_300_K_by_a_learned_potential_in_10⁻⁶/K": 3.6, "mean_linear_thermal_expansion_from_300_to_1000_K_by_a_learned_potential_in_10⁻⁶/K": 4.4, "mean_Grüneisen_parameter_at_300_K_by_a_learned_potential": 0.46, "thermal_pressure_coefficient_at_300_K_by_a_learned_potential_in_MPa/K": 0.71, "Reuss_bulk_modulus_at_300_K_by_a_learned_potential_in_GPa": "66.0 (and 67.4 at 0 K without vibrations)", "heat_capacity_at_constant_pressure_at_300_K_by_a_learned_potential_in_J/(K·mol_of_atoms)": 22.2, "thermal_expansion_along_a_at_300_K_by_a_learned_potential_in_10⁻⁶/K": 3.6, "thermal_expansion_along_b_at_300_K_by_a_learned_potential_in_10⁻⁶/K": 3.6, "thermal_expansion_along_c_at_300_K_by_a_learned_potential_in_10⁻⁶/K": 3.6}, "notes_on_the_results": {"notes": ["At 300 K the mean linear coefficient is 3.6 × 10⁻⁶/K. The mean coefficient is −0.2 at 100 K, 2.5 at 200 K, 4.1 at 400 K, 4.3 at 500 K, 4.5 at 700 K, 4.6 at 1000 K and 4.7 at 1300 K, and averages 4.4 from 300 to 1000 K. The modes and the stiffness are kept as at 0 K, so a real crystal's coefficient usually rises further when hot.", "At 300 K the coefficient is the mean Grüneisen parameter, 0.46, times the heat capacity, 1.56 J/(K cm³), over three times the bulk modulus, 66.3 GPa by Reuss's bound, all at the volume that zero-point motion gives at 0 K. The first two multiply to the thermal pressure coefficient, by which the pressure rises at fixed volume: 0.71 MPa/K.", "The lowest third of the modes, at 96 cm⁻¹ on average and with 74% of their kinetic energy on As, have a Grüneisen parameter of −0.81, and add −2.3 × 10⁻⁶/K to the mean coefficient. For the middle third (247 cm⁻¹, 58% on As) those are 1.15 and 3.0, and for the highest (343 cm⁻¹, 82% on Al) 1.25 and 2.9.", "Modes with a negative Grüneisen parameter, which stiffen as the crystal swells, take 2.5 × 10⁻⁶/K from the mean coefficient, which is 41% of what the rest adds. They lie at 94 cm⁻¹ on average, with 74% of their kinetic energy on As.", "Zero-point motion changes the static crystal's volume by +0.42%, and warming to 300 K by a further +0.11%. That takes the bulk modulus from the static crystal's 67.4 GPa to 66.0. The heat capacity at 300 K is 22.2 J/(K·mol of atoms) at constant volume, and 22.2 at constant pressure."]}, "run_times": {"this_calculation": ["The learned potential PET-OMat, relaxation (2 atoms): 10 s on 4 vCPUs (AMD EPYC).", "The learned potential PET-OMat, relaxation, and quasi-harmonic phonons in supercells (2-atom unit cell): 17 s on 4 vCPUs (AMD EPYC).", "Together these used 1.8 vCPU-minutes."]}}